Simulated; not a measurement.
{"material": "amorphous Al₀.₉Hf₀.₁O₁.₅₅ on GaAs", "family": "amorphous insulators on silicon, germanium and other cubic channels", "design": {"channel": "GaAs", "host": "Al", "guest": "Hf", "share": 0.1, "nitrogen": 0}, "what": "one periodic stack of amorphous Al₀.₉Hf₀.₁O₁.₅₅ and GaAs(001), with two interfaces", "formula": "Al54Ga48Hf6As40O105", "method": "A stack is periodic, with two abrupt interfaces on GaAs(001), and has no native oxide, interlayer, hydrogen or fixed charge. Both of the channel's faces end in Ga. The insulator has just enough extra anions to take the electrons of the faces' cut bonds. The insulator was melted and quenched between the faces by the learned potential PET-MAD, with every mass set to 25 u, under restraints that keep the channel whole, its back bonds free of anions, the anions apart and the film unpolarised. Then r²SCAN relaxed it for up to about eight steps at one k-point, with the channel's inner planes held, and lined up the two sides by the potentials at their atoms. The insulator's edges are medians over 6 cells of the glass alone, which PET-MAD quenched and r²SCAN relaxed. They are from PBE0 with 1/ε∞ of exact exchange, in one snapshot of PET-MAD's zero-point and 300 K vibrations. The channel's edges are HSE06's at r²SCAN's lattice, with the valence edge raised as spin–orbit coupling raises r²SCAN's. The code is our DFT code, but for the channel's lattice and spin–orbit shift and the glass's ε∞, which are VASP's.", "check_against_measurements": {"summary": "This method failed its check, against internal photoemission from one group on 12 channels and photoemission from seven groups on silicon. Between channels, a change in the insulator's conduction edge over the channel's valence edge was 0.68 eV off (root mean square), where 0.5 was allowed and predicting no change gives 0.70. A change of insulator was 0.69 eV off for electrons, against 0.64, and 0.87 for holes, against 0.92. Without silica, both were about twice as far off as predicting no change. Against internal photoemission, the conduction edges of insulators other than silica lay 0.5 eV too low on silicon, on average, and 0.5 eV too high on germanium. Barriers for holes were 0.7 eV too high on average, and Al₂O₃'s and HfO₂'s on silicon 0.9 to 2.3 eV too high. Nine of the alloy channels weren't compared, SiGe among them. The channel's gap, which the barrier for electrons subtracts, is unchecked, as are the density, the permittivity and the bonds.", "properties": {}}, "caveats": ["The potential feels no long-range field, and it sets where the ions near the interface end up, and so the interface's dipole. Melting eight pairs again in r²SCAN moved their mean barriers by up to 0.7 eV, and the standard errors leave that out.", "A stack has a gap if r²SCAN gives it over 0.3 eV at its one k-point. The others are averaged in, and the mean is unsound if they are the majority.", "By our own rule, a cell is partly crystallised if its cations' strongest Bragg peak is over half a perfect crystal's. Glassy ones have 0.15 to 0.4 of it, and some lie between.", "The hybrid's gaps of these glasses can miss those of real films by about 2 eV either way. Silica's is 9.9 eV against a measured 8.9 (Afanas'ev and Stesmans, 2000)."], "against_photoemission": "This very pair wasn't compared. In the check's Al₂O₃ on GaAs, the insulator's conduction edge over the channel's valence edge is 0.12 eV below one group's measured value, and the barrier for holes is 1.19 eV above what follows from that group's gap of the insulator. This design may miss by another amount.", "this_stack": {"electron_barrier_ev": 2.683, "hole_barrier_ev": 3.192, "r2scan_gap_at_one_k_point_ev": 1.594}, "mean_of_all_stacks": {"electron_barrier_ev": 2.441, "hole_barrier_ev": 3.434, "percent_with_a_gap": 100.0}, "partly_crystallised": false, "strongest_bragg_peak_of_the_cations": 0.193, "mean_atom_of_the_channel_faces": {"bonds_to_insulator_anions": 1.938, "bonds_to_insulator_cations": 0.25, "bonds_along_the_face": 0.0, "share_with_under_four_bonds": 0.062}, "largest_force_left_ev_angstrom": 0.111, "quench_ps": 13.8, "structure_from_learned_potential": {"lattice_angstrom": [[11.336, 0.0, 0.0], [0.0, 11.336, 0.0], [0.0, 0.0, 32.598]], "sites_fractional": [["Ga", 0.019, 0.0393, 0.4319], ["Ga", 0.2475, 0.2482, 0.4241], ["Ga", 0.0351, 0.5629, 0.4493], ["Ga", 0.2687, 0.7795, 0.4334], ["Ga", 0.5, 0.9866, 0.4341], ["Ga", 0.7145, 0.2135, 0.4445], ["Ga", 0.513, 0.5149, 0.424], ["Ga", 0.7277, 0.7373, 0.4347], ["As", 0.1229, 0.4, 0.3961], ["As", 0.385, 0.1228, 0.3894], ["As", 0.129, 0.8907, 0.3915], ["As", 0.3697, 0.6342, 0.3889], ["As", 0.6292, 0.3642, 0.3929], ["As", 0.8666, 0.1383, 0.3928], ["As", 0.6288, 0.8761, 0.3893], ["As", 0.8836, 0.6313, 0.3973], ["Ga", 0.9992, 0.2622, 0.3504], ["Ga", 0.2537, 0.0044, 0.3463], ["Ga", 0.0025, 0.7552, 0.3498], ["Ga", 0.2484, 0.5025, 0.3473], ["Ga", 0.5038, 0.2531, 0.3465], ["Ga", 0.7552, 0.0052, 0.3479], ["Ga", 0.5018, 0.7533, 0.3466], ["Ga", 0.7574, 0.4988, 0.3506], ["As", 0.125, 0.125, 0.3043], ["As", 0.375, 0.375, 0.3043], ["As", 0.125, 0.625, 0.3043], ["As", 0.375, 0.875, 0.3043], ["As", 0.625, 0.125, 0.3043], ["As", 0.875, 0.375, 0.3043], ["As", 0.625, 0.625, 0.3043], ["As", 0.875, 0.875, 0.3043], ["Ga", 0.0, 0.0, 0.2608], ["Ga", 0.25, 0.25, 0.2608], ["Ga", 0.0, 0.5, 0.2608], ["Ga", 0.25, 0.75, 0.2608], ["Ga", 0.5, 0.0, 0.2608], ["Ga", 0.75, 0.25, 0.2608], ["Ga", 0.5, 0.5, 0.2608], ["Ga", 0.75, 0.75, 0.2608], ["As", 0.125, 0.375, 0.2174], ["As", 0.375, 0.125, 0.2174], ["As", 0.125, 0.875, 0.2174], ["As", 0.375, 0.625, 0.2174], ["As", 0.625, 0.375, 0.2174], ["As", 0.875, 0.125, 0.2174], ["As", 0.625, 0.875, 0.2174], ["As", 0.875, 0.625, 0.2174], ["Ga", 0.0, 0.25, 0.1739], ["Ga", 0.25, 0.0, 0.1739], ["Ga", 0.0, 0.75, 0.1739], ["Ga", 0.25, 0.5, 0.1739], ["Ga", 0.5, 0.25, 0.1739], ["Ga", 0.75, 0.0, 0.1739], ["Ga", 0.5, 0.75, 0.1739], ["Ga", 0.75, 0.5, 0.1739], ["As", 0.125, 0.125, 0.1304], ["As", 0.375, 0.375, 0.1304], ["As", 0.125, 0.625, 0.1304], ["As", 0.375, 0.875, 0.1304], ["As", 0.625, 0.125, 0.1304], ["As", 0.875, 0.375, 0.1304], ["As", 0.625, 0.625, 0.1304], ["As", 0.875, 0.875, 0.1304], ["Ga", 0.005, 0.9932, 0.0857], ["Ga", 0.2456, 0.2543, 0.0873], ["Ga", 0.0063, 0.4985, 0.0857], ["Ga", 0.2461, 0.7522, 0.0846], ["Ga", 0.4944, 0.006, 0.0862], ["Ga", 0.7487, 0.2488, 0.0879], ["Ga", 0.5071, 0.5002, 0.087], ["Ga", 0.7495, 0.7452, 0.0871], ["As", 0.1393, 0.3838, 0.039], ["As", 0.3609, 0.1299, 0.0431], ["As", 0.1163, 0.8647, 0.0362], ["As", 0.3796, 0.6212, 0.0432], ["As", 0.627, 0.3696, 0.0435], ["As", 0.8819, 0.1301, 0.0462], ["As", 0.6296, 0.8813, 0.045], ["As", 0.8674, 0.6072, 0.0429], ["Ga", 0.0116, 0.2472, 0.0018], ["Ga", 0.2134, 0.0318, 0.9991], ["Ga", 0.9544, 0.7446, 0.9958], ["Ga", 0.2956, 0.4818, 0.9924], ["Ga", 0.4811, 0.265, 0.0012], ["Ga", 0.7704, 0.9953, 0.0043], ["Ga", 0.4849, 0.7723, 0.0067], ["Ga", 0.7835, 0.4445, 0.9972], ["O", 0.7717, 0.7974, 0.4839], ["Al", 0.3825, 0.8399, 0.7736], ["O", 0.3414, 0.9751, 0.7996], ["O", 0.8131, 0.3747, 0.888], ["Al", 0.0568, 0.7193, 0.8397], ["O", 0.5657, 0.9776, 0.6279], ["Al", 0.5012, 0.3721, 0.5894], ["O", 0.8111, 0.2169, 0.7291], ["O", 0.8819, 0.301, 0.5707], ["Hf", 0.8621, 0.5585, 0.9072], ["O", 0.4662, 0.4838, 0.4795], ["O", 0.5385, 0.4311, 0.8905], ["Al", 0.4517, 0.1957, 0.7289], ["Al", 0.8225, 0.6052, 0.7172], ["O", 0.4172, 0.2004, 0.8395], ["O", 0.8089, 0.8944, 0.55], ["O", 0.9279, 0.6534, 0.9501], ["O", 0.6388, 0.418, 0.5644], ["Al", 0.0697, 0.6165, 0.5893], ["Al", 0.7099, 0.443, 0.6521], ["O", 0.0179, 0.4625, 0.8977], ["Al", 0.1599, 0.2649, 0.6553], ["Al", 0.6695, 0.3623, 0.9089], ["Al", 0.2492, 0.9849, 0.5662], ["Al", 0.6386, 0.5871, 0.5818], ["Al", 0.9511, 0.8978, 0.5823], ["Al", 0.3435, 0.3388, 0.8363], ["Al", 0.7172, 0.0937, 0.736], ["O", 0.1166, 0.8737, 0.6739], ["O", 0.4911, 0.5631, 0.596], ["O", 0.5347, 0.7496, 0.6677], ["Al", 0.6436, 0.9247, 0.8041], ["Al", 0.8578, 0.9304, 0.9288], ["Al", 0.0747, 0.5725, 0.7588], ["O", 0.8379, 0.8858, 0.628], ["O", 0.7545, 0.0385, 0.9485], ["Al", 0.1395, 0.4838, 0.8643], ["Al", 0.8144, 0.1577, 0.5815], ["O", 0.2932, 0.5597, 0.9447], ["O", 0.5984, 0.6415, 0.449], ["Al", 0.6154, 0.0984, 0.9379], ["O", 0.1688, 0.6431, 0.5489], ["O", 0.5656, 0.8958, 0.5249], ["O", 0.2912, 0.2888, 0.4811], ["O", 0.7614, 0.317, 0.484], ["O", 0.9186, 0.6765, 0.86], ["O", 0.7395, 0.9748, 0.6976], ["O", 0.3902, 0.0157, 0.5394], ["Al", 0.3164, 0.7029, 0.864], ["O", 0.1395, 0.1424, 0.4509], ["Al", 0.9644, 0.3605, 0.6168], ["O", 0.4932, 0.0347, 0.9102], ["Al", 0.8178, 0.7243, 0.6257], ["O", 0.4004, 0.4449, 0.8061], ["Al", 0.6205, 0.6962, 0.7767], ["O", 0.8823, 0.6955, 0.6768], ["O", 0.0656, 0.2599, 0.7429], ["O", 0.5235, 0.6135, 0.7418], ["O", 0.1808, 0.1082, 0.5416], ["O", 0.7009, 0.1634, 0.5456], ["O", 0.5821, 0.1526, 0.9848], ["O", 0.5965, 0.0894, 0.4664], ["O", 0.0555, 0.3847, 0.6677], ["Hf", 0.1216, 0.078, 0.9097], ["O", 0.1201, 0.0054, 0.7618], ["O", 0.0986, 0.645, 0.7072], ["Al", 0.4541, 0.1035, 0.6296], ["O", 0.2217, 0.2679, 0.8119], ["O", 0.0321, 0.2172, 0.8963], ["Al", 0.5319, 0.6176, 0.4977], ["Al", 0.4352, 0.3819, 0.6782], ["O", 0.3779, 0.5453, 0.6837], ["Al", 0.442, 0.6853, 0.7025], ["O", 0.6019, 0.5581, 0.8069], ["O", 0.0104, 0.8358, 0.5279], ["O", 0.6233, 0.2137, 0.9005], ["O", 0.1572, 0.1226, 0.6782], ["O", 0.3915, 0.8767, 0.4606], ["Al", 0.7755, 0.7478, 0.8606], ["O", 0.7435, 0.7203, 0.7414], ["O", 0.9361, 0.0665, 0.5703], ["O", 0.0946, 0.8698, 0.8308], ["O", 0.0592, 0.7064, 0.7853], ["O", 0.9116, 0.3382, 0.9675], ["Al", 0.5698, 0.5605, 0.86], ["O", 0.6083, 0.0329, 0.8364], ["O", 0.9261, 0.008, 0.4741], ["Hf", 0.5432, 0.0937, 0.5306], ["Al", 0.0515, 0.1652, 0.5645], ["O", 0.2789, 0.4128, 0.8786], ["Al", 0.1448, 0.3558, 0.7772], ["O", 0.4125, 0.694, 0.5193], ["O", 0.7756, 0.859, 0.8941], ["O", 0.5589, 0.3931, 0.6435], ["O", 0.1702, 0.6394, 0.8654], ["O", 0.4458, 0.8342, 0.9602], ["O", 0.3101, 0.0302, 0.6194], ["O", 0.1844, 0.4668, 0.741], ["Al", 0.5312, 0.8203, 0.6218], ["Hf", 0.9029, 0.3491, 0.7113], ["O", 0.3437, 0.7797, 0.7273], ["O", 0.9581, 0.7228, 0.5977], ["O", 0.2831, 0.3563, 0.6612], ["O", 0.1112, 0.9508, 0.5966], ["O", 0.3084, 0.1605, 0.7507], ["O", 0.6505, 0.6432, 0.5307], ["Hf", 0.3421, 0.635, 0.5772], ["O", 0.1044, 0.138, 0.9743], ["Al", 0.4977, 0.4807, 0.7685], ["Al", 0.6738, 0.3114, 0.527], ["Al", 0.02, 0.7727, 0.6917], ["O", 0.6623, 0.7575, 0.5944], ["O", 0.4323, 0.6138, 0.8789], ["Al", 0.885, 0.8909, 0.5027], ["O", 0.2645, 0.0082, 0.9455], ["O", 0.4898, 0.2036, 0.5886], ["O", 0.2493, 0.8606, 0.5296], ["O", 0.4759, 0.3601, 0.7309], ["Al", 0.5302, 0.125, 0.8655], ["O", 0.0571, 0.2761, 0.5231], ["O", 0.5375, 0.8354, 0.7768], ["Al", 0.39, 0.479, 0.9134], ["O", 0.3997, 0.791, 0.5935], ["O", 0.7201, 0.4729, 0.9469], ["Al", 0.2492, 0.9115, 0.839], ["O", 0.8696, 0.8766, 0.981], ["O", 0.9325, 0.5121, 0.7425], ["O", 0.7052, 0.6178, 0.8802], ["O", 0.4439, 0.1947, 0.6743], ["O", 0.9789, 0.5034, 0.4961], ["Al", 0.2972, 0.1241, 0.8092], ["O", 0.0923, 0.4699, 0.811], ["O", 0.407, 0.3746, 0.9664], ["O", 0.3135, 0.8486, 0.8854], ["O", 0.3106, 0.7647, 0.8149], ["O", 0.7613, 0.1302, 0.629], ["Al", 0.9451, 0.3278, 0.9122], ["O", 0.7045, 0.7815, 0.8164], ["Al", 0.7979, 0.8694, 0.7333], ["O", 0.0795, 0.2455, 0.6096], ["Al", 0.1736, 0.9859, 0.6459], ["Al", 0.4072, 0.8594, 0.5181], ["O", 0.7586, 0.9746, 0.7715], ["O", 0.1962, 0.5969, 0.6228], ["O", 0.2201, 0.0604, 0.8567], ["Al", 0.1731, 0.2016, 0.4993], ["O", 0.5253, 0.2679, 0.5111], ["O", 0.7465, 0.5698, 0.6215], ["Al", 0.1384, 0.7606, 0.516], ["Al", 0.1571, 0.1274, 0.7337], ["Al", 0.4044, 0.3651, 0.5077], ["O", 0.1472, 0.6963, 0.4651], ["O", 0.0043, 0.4765, 0.5823], ["Al", 0.7274, 0.9906, 0.6438], ["Al", 0.0601, 0.8711, 0.7752], ["O", 1.0, 0.9639, 0.9135], ["O", 0.3752, 0.4145, 0.5573], ["O", 0.9519, 0.8478, 0.7353], ["Hf", 0.204, 0.5211, 0.6798], ["O", 0.8422, 0.3548, 0.6507], ["Al", 0.688, 0.803, 0.5373], ["Al", 0.3849, 0.9284, 0.9253], ["O", 0.5724, 0.1229, 0.7465], ["O", 0.7462, 0.4763, 0.7037], ["Al", 0.9679, 0.3986, 0.5341]]}, "structure_after_r2scan": {"lattice_angstrom": [[11.336, 0.0, 0.0], [0.0, 11.336, 0.0], [0.0, 0.0, 32.598]], "sites_fractional": [["Ga", 0.0156, 0.033, 0.4315], ["Ga", 0.2429, 0.2409, 0.4255], ["Ga", 0.0364, 0.5494, 0.4508], ["Ga", 0.2651, 0.7716, 0.4335], ["Ga", 0.4963, 0.9785, 0.4326], ["Ga", 0.7102, 0.2052, 0.4426], ["Ga", 0.5082, 0.5049, 0.4251], ["Ga", 0.7251, 0.7244, 0.4349], ["As", 0.1225, 0.3941, 0.3962], ["As", 0.3809, 0.1187, 0.3897], ["As", 0.1272, 0.8852, 0.3916], ["As", 0.3686, 0.6282, 0.3895], ["As", 0.626, 0.3589, 0.3924], ["As", 0.8657, 0.1346, 0.3923], ["As", 0.6293, 0.8685, 0.3897], ["As", 0.8838, 0.6225, 0.398], ["Ga", 0.9975, 0.2592, 0.3503], ["Ga", 0.2506, 0.0006, 0.3464], ["Ga", 0.9994, 0.7509, 0.3502], ["Ga", 0.2466, 0.4996, 0.3473], ["Ga", 0.4999, 0.2495, 0.3464], ["Ga", 0.7531, 0.0017, 0.3481], ["Ga", 0.4999, 0.75, 0.3469], ["Ga", 0.7552, 0.496, 0.3509], ["As", 0.125, 0.125, 0.3043], ["As", 0.375, 0.375, 0.3043], ["As", 0.125, 0.625, 0.3043], ["As", 0.375, 0.875, 0.3043], ["As", 0.625, 0.125, 0.3043], ["As", 0.875, 0.375, 0.3043], ["As", 0.625, 0.625, 0.3043], ["As", 0.875, 0.875, 0.3043], ["Ga", 0.0, 0.0, 0.2608], ["Ga", 0.25, 0.25, 0.2608], ["Ga", 0.0, 0.5, 0.2608], ["Ga", 0.25, 0.75, 0.2608], ["Ga", 0.5, 0.0, 0.2608], ["Ga", 0.75, 0.25, 0.2608], ["Ga", 0.5, 0.5, 0.2608], ["Ga", 0.75, 0.75, 0.2608], ["As", 0.125, 0.375, 0.2174], ["As", 0.375, 0.125, 0.2174], ["As", 0.125, 0.875, 0.2174], ["As", 0.375, 0.625, 0.2174], ["As", 0.625, 0.375, 0.2174], ["As", 0.875, 0.125, 0.2174], ["As", 0.625, 0.875, 0.2174], ["As", 0.875, 0.625, 0.2174], ["Ga", 0.0, 0.25, 0.1739], ["Ga", 0.25, 0.0, 0.1739], ["Ga", 0.0, 0.75, 0.1739], ["Ga", 0.25, 0.5, 0.1739], ["Ga", 0.5, 0.25, 0.1739], ["Ga", 0.75, 0.0, 0.1739], ["Ga", 0.5, 0.75, 0.1739], ["Ga", 0.75, 0.5, 0.1739], ["As", 0.125, 0.125, 0.1304], ["As", 0.375, 0.375, 0.1304], ["As", 0.125, 0.625, 0.1304], ["As", 0.375, 0.875, 0.1304], ["As", 0.625, 0.125, 0.1304], ["As", 0.875, 0.375, 0.1304], ["As", 0.625, 0.625, 0.1304], ["As", 0.875, 0.875, 0.1304], ["Ga", 0.006, 0.9917, 0.0857], ["Ga", 0.2477, 0.2526, 0.0867], ["Ga", 0.0071, 0.4969, 0.0858], ["Ga", 0.2464, 0.7517, 0.0848], ["Ga", 0.4956, 0.005, 0.0863], ["Ga", 0.7489, 0.2481, 0.088], ["Ga", 0.5064, 0.5004, 0.0874], ["Ga", 0.7512, 0.7432, 0.0871], ["As", 0.1397, 0.3824, 0.0389], ["As", 0.364, 0.1272, 0.0424], ["As", 0.1166, 0.8621, 0.0362], ["As", 0.3779, 0.6192, 0.0433], ["As", 0.6265, 0.3701, 0.0443], ["As", 0.8815, 0.1273, 0.0463], ["As", 0.6307, 0.8795, 0.0451], ["As", 0.866, 0.602, 0.0431], ["Ga", 0.0136, 0.2422, 0.0025], ["Ga", 0.2151, 0.0282, 0.9994], ["Ga", 0.955, 0.7378, 0.9961], ["Ga", 0.2929, 0.4825, 0.992], ["Ga", 0.4823, 0.2661, 0.0014], ["Ga", 0.7735, 0.99, 0.0047], ["Ga", 0.4865, 0.7684, 0.0078], ["Ga", 0.7859, 0.4365, 0.9974], ["O", 0.7765, 0.7738, 0.4846], ["Al", 0.3816, 0.8259, 0.7741], ["O", 0.3407, 0.9619, 0.7997], ["O", 0.8143, 0.3658, 0.8892], ["Al", 0.0562, 0.7073, 0.8398], ["O", 0.573, 0.9611, 0.6302], ["Al", 0.5038, 0.3396, 0.5893], ["O", 0.8135, 0.2031, 0.7298], ["O", 0.8738, 0.2981, 0.5714], ["Hf", 0.8621, 0.549, 0.908], ["O", 0.4633, 0.4709, 0.4809], ["O", 0.5386, 0.4207, 0.8916], ["Al", 0.4546, 0.1823, 0.729], ["Al", 0.8214, 0.5917, 0.7168], ["O", 0.4179, 0.1881, 0.8399], ["O", 0.8067, 0.8786, 0.549], ["O", 0.9278, 0.6441, 0.9508], ["O", 0.6341, 0.4021, 0.5642], ["Al", 0.0706, 0.6029, 0.5899], ["Al", 0.7104, 0.4272, 0.652], ["O", 0.019, 0.4542, 0.8984], ["Al", 0.1595, 0.2512, 0.6562], ["Al", 0.6701, 0.352, 0.9095], ["Al", 0.2651, 0.9745, 0.5675], ["Al", 0.635, 0.5675, 0.5817], ["Al", 0.9412, 0.8866, 0.5812], ["Al", 0.3435, 0.3261, 0.837], ["Al", 0.7203, 0.0796, 0.7363], ["O", 0.1161, 0.857, 0.6688], ["O", 0.4856, 0.5615, 0.5944], ["O", 0.5406, 0.7319, 0.6691], ["Al", 0.6426, 0.9103, 0.8035], ["Al", 0.8573, 0.9212, 0.9293], ["Al", 0.0734, 0.5612, 0.7584], ["O", 0.8399, 0.8728, 0.6273], ["O", 0.7548, 0.0308, 0.9489], ["Al", 0.1403, 0.4734, 0.8649], ["Al", 0.8186, 0.1503, 0.5797], ["O", 0.2908, 0.5566, 0.9435], ["O", 0.5937, 0.6315, 0.4495], ["Al", 0.6174, 0.0937, 0.9376], ["O", 0.1679, 0.6338, 0.5496], ["O", 0.5707, 0.8781, 0.5215], ["O", 0.2872, 0.281, 0.4816], ["O", 0.7567, 0.3092, 0.4815], ["O", 0.9178, 0.6666, 0.8605], ["O", 0.7457, 0.9635, 0.6973], ["O", 0.4019, 0.9987, 0.5402], ["Al", 0.3157, 0.6924, 0.8654], ["O", 0.1342, 0.1359, 0.452], ["Al", 0.9642, 0.3438, 0.617], ["O", 0.4943, 0.0278, 0.911], ["Al", 0.8163, 0.7093, 0.6248], ["O", 0.4001, 0.43, 0.8059], ["Al", 0.6213, 0.6817, 0.7773], ["O", 0.8802, 0.6828, 0.6763], ["O", 0.0686, 0.248, 0.7433], ["O", 0.5252, 0.5985, 0.7424], ["O", 0.1988, 0.0947, 0.5409], ["O", 0.7072, 0.1517, 0.5431], ["O", 0.5894, 0.1645, 0.982], ["O", 0.5963, 0.078, 0.4645], ["O", 0.0567, 0.3718, 0.6682], ["Hf", 0.1217, 0.0688, 0.9102], ["O", 0.1206, 0.9917, 0.7614], ["O", 0.0975, 0.6329, 0.7069], ["Al", 0.4629, 0.0848, 0.6311], ["O", 0.2221, 0.2548, 0.8124], ["O", 0.0348, 0.2093, 0.8974], ["Al", 0.5295, 0.6047, 0.4986], ["Al", 0.4355, 0.3691, 0.6781], ["O", 0.3785, 0.5307, 0.6841], ["Al", 0.4438, 0.6697, 0.7031], ["O", 0.6024, 0.5436, 0.8076], ["O", 0.0129, 0.8313, 0.5295], ["O", 0.6278, 0.2031, 0.8982], ["O", 0.1618, 0.109, 0.6795], ["O", 0.3872, 0.8702, 0.4599], ["Al", 0.7745, 0.7371, 0.8614], ["O", 0.745, 0.7069, 0.7419], ["O", 0.9328, 0.0519, 0.5681], ["O", 0.0942, 0.8577, 0.8306], ["O", 0.0575, 0.6942, 0.7854], ["O", 0.9131, 0.3327, 0.9682], ["Al", 0.5698, 0.5491, 0.8607], ["O", 0.6051, 0.0163, 0.8363], ["O", 0.9181, 0.9866, 0.4705], ["Hf", 0.5527, 0.0773, 0.5285], ["Al", 0.0694, 0.1221, 0.5702], ["O", 0.2793, 0.4015, 0.8792], ["Al", 0.1459, 0.3446, 0.778], ["O", 0.4129, 0.6858, 0.5199], ["O", 0.7755, 0.8471, 0.8952], ["O", 0.5581, 0.3791, 0.6424], ["O", 0.1696, 0.629, 0.8659], ["O", 0.4469, 0.8304, 0.9614], ["O", 0.3191, 0.015, 0.6212], ["O", 0.1834, 0.4556, 0.7415], ["Al", 0.5375, 0.8046, 0.6236], ["Hf", 0.9037, 0.3362, 0.7118], ["O", 0.345, 0.7641, 0.7276], ["O", 0.9564, 0.7081, 0.5969], ["O", 0.2832, 0.342, 0.6621], ["O", 0.115, 0.9693, 0.5963], ["O", 0.3113, 0.1477, 0.7512], ["O", 0.6499, 0.6259, 0.5311], ["Hf", 0.3407, 0.6388, 0.5792], ["O", 0.1058, 0.1329, 0.9751], ["Al", 0.4989, 0.4662, 0.769], ["Al", 0.6751, 0.3001, 0.5257], ["Al", 0.0203, 0.7598, 0.69], ["O", 0.665, 0.7428, 0.5948], ["O", 0.4328, 0.6033, 0.8793], ["Al", 0.8851, 0.8741, 0.502], ["O", 0.2653, 0.0023, 0.9459], ["O", 0.5015, 0.178, 0.589], ["O", 0.2542, 0.8473, 0.5326], ["O", 0.4781, 0.3464, 0.7308], ["Al", 0.5322, 0.113, 0.8652], ["O", 0.0569, 0.2515, 0.5287], ["O", 0.5369, 0.8206, 0.7766], ["Al", 0.3896, 0.4697, 0.9143], ["O", 0.4011, 0.7892, 0.5972], ["O", 0.718, 0.4634, 0.9478], ["Al", 0.2487, 0.8996, 0.8394], ["O", 0.8698, 0.8697, 0.9818], ["O", 0.9315, 0.5001, 0.7424], ["O", 0.7044, 0.6073, 0.881], ["O", 0.4486, 0.1805, 0.6744], ["O", 0.9869, 0.4823, 0.4972], ["Al", 0.2991, 0.1115, 0.8096], ["O", 0.0933, 0.4576, 0.812], ["O", 0.405, 0.3746, 0.9667], ["O", 0.3137, 0.8388, 0.8864], ["O", 0.311, 0.7527, 0.816], ["O", 0.7652, 0.1178, 0.627], ["Al", 0.9466, 0.3196, 0.9128], ["O", 0.7027, 0.7681, 0.8171], ["Al", 0.8001, 0.8553, 0.7328], ["O", 0.0746, 0.2238, 0.612], ["Al", 0.1793, 0.977, 0.6467], ["Al", 0.4109, 0.8487, 0.5162], ["O", 0.7594, 0.959, 0.7714], ["O", 0.196, 0.5912, 0.6243], ["O", 0.2199, 0.0486, 0.857], ["Al", 0.1714, 0.1913, 0.5011], ["O", 0.5263, 0.2515, 0.5106], ["O", 0.7452, 0.5527, 0.6208], ["Al", 0.1396, 0.7526, 0.5173], ["Al", 0.1597, 0.1157, 0.7347], ["Al", 0.4043, 0.3489, 0.5091], ["O", 0.1463, 0.6899, 0.4662], ["O", 0.0134, 0.4597, 0.584], ["Al", 0.7329, 0.9797, 0.6436], ["Al", 0.0601, 0.8582, 0.775], ["O", 0.0001, 0.9548, 0.9145], ["O", 0.3784, 0.3825, 0.56], ["O", 0.9547, 0.8354, 0.734], ["Hf", 0.2039, 0.5076, 0.68], ["O", 0.8433, 0.3396, 0.6517], ["Al", 0.6889, 0.7841, 0.5365], ["Al", 0.385, 0.9215, 0.9257], ["O", 0.5753, 0.1087, 0.7464], ["O", 0.7451, 0.4627, 0.7035], ["Al", 0.9752, 0.3799, 0.5364]]}, "definitions": "The barrier for holes is the channel's valence edge less the insulator's, and that for electrons is the insulator's conduction edge less the channel's. By our own rule, the glass's valence edge passes over one filled level for every 20 anions, which in oxides usually puts it 0.2 to 0.7 eV under the highest, and with nitrogen can put it further. Its conduction edge passes over up to as many empty levels that are spread over fewer than ten atoms.", "run_times": ["r²SCAN and HSE06 on the channel's crystal in our DFT code (8 atoms): 46 s on 16 vCPUs (Intel Xeon).", "melt, quench and vibrations of the glass with PET-MAD, 6 runs (120 atoms): 1,011 to 3,952 s each on 4 vCPUs (AMD EPYC, Intel Xeon).", "r²SCAN relaxation of the glass in our DFT code, 6 runs (120 atoms): 106 to 282 s each on 16 vCPUs (AMD EPYC, Intel Xeon).", "levels of the glass in our DFT code, once with HSE06 and twice with dielectric-dependent PBE0, 6 runs (120 atoms): 231 to 403 s each on 16 vCPUs (AMD EPYC, Intel Xeon).", "melt and quench of the insulator on the channel with PET-MAD, 10 runs (253 atoms): 1,034 to 4,592 s each on 16 vCPUs (AMD EPYC).", "r²SCAN relaxation of the stack in our DFT code, 10 runs (253 atoms): 225 to 399 s each on 16 vCPUs (AMD EPYC, Intel Xeon)."]}